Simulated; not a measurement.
{"formula": "Mg2Pd2In", "space_group": "P4/mbm", "property": "orbital make-up of the electronic states", "method": {"name": "r²SCAN, with Löwdin's projections of the states", "program": "our DFT code", "known_error": "In our tests on 61 crystals, our DFT code and VASP agreed within 0.05 eV on a centre and 1 point on a share nine times in ten, but another choice of orbitals often changes a share by 10 to 60% of itself, and typically moves a centre by 0.1 eV, or by 0.3 for an early metal's d and 0.7 for a metal's p."}, "notes": ["Our DFT code projects the states on free atoms' orbitals, made orthogonal by Löwdin's method, and our own script averages over energy, so counts and shares are approximate.", "A shell's centre is the mean energy of the middle 80% of its filled states, over all its element's atoms, and its marks are the means around their 10% and 90% points. Its count includes its share of the bonds, so a formally empty shell has one too.", "Energies are from the Fermi level, and states are counted down to −12 eV, or −17 for In 5s and In 5p. A shell may have gaps between its marks, so its centre is a mean and needn't be a level. Weight in a distant band can pull a mark far out, and the centre too.", "Densities of states are of both spins, and are converged to about 5%, except beside narrow peaks and in dips. Those at the Fermi level are averaged over about 0.1 eV, so beside a steep edge they take in its tail.", "These states are calculated without spin–orbit coupling, which would split In 5p."], "caution": "Some of these results are doubtful; see the notes after them.", "structure": {"cell": {"a": 7.285, "c": 3.363}, "sites": [["Mg", "4g", 0.151, 0.651, 0], ["Pd", "4h", 0.355, 0.855, 0.5], ["In", "2b", 0, 0, 0.5]], "relaxed_in": "r²SCAN", "starting_structure": "a calculated one from the Alexandria database"}, "values": {"filled_shells": {"Pd 4d": {"electrons_per_atom": 9.6, "centre_eV": -3.17, "lower_mark_eV": -4.3, "upper_mark_eV": -2.0}, "In 5s": {"electrons_per_atom": 1.4, "centre_eV": -5.64, "lower_mark_eV": -8.0, "upper_mark_eV": -1.3}, "In 5p": {"electrons_per_atom": 2.5, "centre_eV": -3.01, "lower_mark_eV": -6.0, "upper_mark_eV": -0.4}}, "states_at_the_fermi_level_per_eV_per_atom": 0.38, "mean_states_per_eV_per_atom_in_ranges_from_the_fermi_level": {"−1.5 to 0 eV": 0.38, "−0.3 to 0 eV": 0.37, "0 to 0.3 eV": 0.34, "0 to 1.5 eV": 0.27}, "shares_at_the_fermi_level_percent": {"In 5p": 34, "Pd 4d": 18, "In 5s": 5, "the rest": 42}, "states_at_the_fermi_level_per_eV_per_atom_of_its_element": {"Pd 4d": 0.17, "In 5s": 0.1, "In 5p": 0.65}}, "ground_state": {"method": "r²SCAN", "program": "our DFT code", "energy_above_hull_meV_per_atom": 34, "magnetic_order": "none"}, "notes_on_the_results": {"notes": ["Within 1.5 eV of the Fermi level the density of states, per eV and atom and averaged over about 0.1 eV, is highest (0.50) at −0.80 eV. Within 1.5 eV of the Fermi level it is lowest (0.22) at +1.10 eV.", "The rest of the states lies in shells that aren't named, such as most elements' outer s, or in no orbital, as between the atoms. At the Fermi level it is so large that the named shells are a poor description. Most metals' empty p shells aren't projected on, so their neighbours' counts and shares take in part of that weight.", "The remaining notes are on the crystal's structure and ground state.", "Another structure of this formula, one built by analogy with a form of Ca₂Pd₂In, in space group R-3m, lies 5 meV per atom below the crystal."]}, "run_times": {"this_property": ["Our DFT code, r²SCAN single point with density of states (10 atoms, 275 k-points, 1,620-point k-mesh for the density of states): 13 s on 16 vCPUs (AMD EPYC)."]}}